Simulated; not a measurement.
{"formula": "CoPt2Al4", "space_group": "R-3m", "property": "electric field gradients and quadrupole couplings", "method": {"name": "r²SCAN", "program": "dft", "known_error": "These runs use the DFT code's usual PAW data, as the ground state did."}, "notes": ["The gradients are for atoms at rest. Vzz is the tensor's principal value of largest size. A coupling is the size of eQVzz/h, for the isotope's tabulated quadrupole moment Q (Stone, IAEA, INDC(NDS)-0833, 2021). A site's number counts its element's sites in the structure's order.", "Spin–orbit coupling is left out, which can move the gradients at and beside Pt. In our tests it moved some heavy elements' by next to nothing, and Bi's in Bi₂Se₃ by over half.", "We haven't compared a gradient at Pt with measurement, so the known error doesn't cover it.", "The gradients are those of the magnetic state, whose order, uneven filling of the orbitals or slight distortion can give a site a gradient or an asymmetry that the structure's symmetry forbids. Where it makes a site's atoms differ, the largest is given. An NQR line leaves out the hyperfine field of that order, which would split it.", "The remaining notes are on the crystal's structure and ground state.", "r²SCAN puts the magnetic metals Cr, Fe and Co too low in energy beside many of their compounds, so one that has been made can seem unstable, most of all where that element is among its competing phases.", "A non-collinear magnetic order, of which none was calculated, may be lower."], "caution": "Some of these results are doubtful; see the notes after them.", "structure": {"cell": {"a": 4.179, "c": 20.332}, "sites": [["Co", "3a", 0, 0, 0], ["Pt", "6c", 0, 0, 0.2519], ["Al", "6c", 0, 0, 0.1273], ["Al", "6c", 0, 0, 0.3778]], "relaxed_in": "r²SCAN", "starting_structure": "a calculated one from the Alexandria database"}, "values": {"sites": {"Co": {"Vzz_1e21_V_per_m2": 1.3, "asymmetry": 0.14, "isotope": "59Co", "quadrupole_coupling_size_MHz": 13.2, "highest_NQR_line_MHz": 2.83}, "Pt": {"Vzz_1e21_V_per_m2": -2.03, "asymmetry": 0.52, "Vzz_axis": "along c (towards a neighbouring Al)"}, "Al1": {"Vzz_1e21_V_per_m2": -2.03, "asymmetry": 0.03, "isotope": "27Al", "quadrupole_coupling_size_MHz": 7.2, "highest_NQR_line_MHz": 2.16}, "Al2": {"Vzz_1e21_V_per_m2": 2.03, "asymmetry": 0.01, "isotope": "27Al", "quadrupole_coupling_size_MHz": 7.18, "highest_NQR_line_MHz": 2.15}}}, "ground_state": {"method": "r²SCAN", "program": "dft", "energy_above_hull_meV_per_atom": 1, "magnetic_order": "antiferromagnetic"}, "notes_on_the_results": {"notes": ["At Pt, a coarser mesh of k-points changes the gradient by 5%.", "By Löwdin's projections in the DFT code, Pt's d orbitals hold 9.04 electrons, and dxy + dx²−y² − (dxz + dyz)/2 − dz² is 0.00, with z along the axis of Vzz. These counts move charge from anions to cations, so they compare only between sites with like neighbours, and to about 0.03 electron. A positive imbalance makes Vzz more positive, but uneven p orbitals, which aren't counted, often outweigh it.", "The gradient at Pt is what is left of large parts that cancel.", "At Co, Al1 and Al2, a coarser mesh of k-points may change the gradient by up to a quarter, or by 0.04 × 10²¹ V/m² where it is small.", "The remaining notes are on the crystal's structure and ground state.", "Only some starts reach its moments, and DFT often gives such a metal moments that the real one lacks, so this one's may not be real."]}, "run_times": {"this_property": ["r²SCAN single point with electric field gradients (14 atoms, 972 k-points, spin-polarised): 1.7 min on 16 vCPUs (Intel Xeon).", "r²SCAN single point with electric field gradients on a coarser k-mesh as a check (14 atoms, 432 k-points, spin-polarised): 29 s on 16 vCPUs (Intel Xeon).", "r²SCAN single point, 2 runs (14 atoms, 432 k-points, spin-polarised): 48 to 60 s each on 16 vCPUs (AMD EPYC).", "Together these used 64 vCPU-minutes."]}}